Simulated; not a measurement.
{"formula": "Ca2Zn4Ga3Al", "space_group": "P-4m2", "property": "orbital make-up of the electronic states", "method": {"name": "r²SCAN, with Löwdin's projections of the states", "program": "our DFT code", "known_error": "In our tests on 61 crystals, our DFT code and VASP agreed within 0.05 eV on a centre and 1 point on a share nine times in ten, but another choice of orbitals often changes a share by 10 to 60% of itself, and typically moves a centre by 0.1 eV, or by 0.3 for an early metal's d and 0.7 for a metal's p."}, "notes": ["Our DFT code projects the states on free atoms' orbitals, made orthogonal by Löwdin's method, and our own script averages over energy, so counts and shares are approximate.", "A shell's centre is the mean energy of the middle 80% of its filled states, over all its element's atoms, and its marks are the means around their 10% and 90% points. Its count includes its share of the bonds, so a formally empty shell has one too.", "In our tests against measurement (in arXiv:1505.05245 and arXiv:2007.11150), r²SCAN put the d states of Zn and Cd 1.6 to 3.2 eV too high.", "Energies are from the Fermi level, and states are counted down to −17 eV. A shell may have gaps between its marks, so its centre is a mean and needn't be a level. Weight in a distant band can pull a mark far out, and the centre too.", "Densities of states are of both spins, and are converged to about 5%, except beside narrow peaks and in dips. Those at the Fermi level are averaged over about 0.1 eV, so beside a steep edge they take in its tail.", "The rest of the states lies in shells that aren't named, such as most elements' outer s, or in no orbital, as between the atoms. Most metals' empty p shells aren't projected on, so their neighbours' counts and shares take in part of that weight.", "The empty d shell of Ca is projected on for the shares, and not for the counts.", "The d shell of Ca is wide enough to take in part of the neighbours' states, so its weight at the Fermi level can be too high."], "values": {"filled_shells": {"Zn 3d": {"electrons_per_atom": 9.9, "centre_eV": -7.54, "lower_mark_eV": -7.9, "upper_mark_eV": -7.2}, "Ga 4s": {"electrons_per_atom": 1.5, "centre_eV": -6.46, "lower_mark_eV": -9.1, "upper_mark_eV": -2.3}, "Ga 4p": {"electrons_per_atom": 3.3, "centre_eV": -2.53, "lower_mark_eV": -6.6, "upper_mark_eV": -0.5}, "Al 3p": {"electrons_per_atom": 2.7, "centre_eV": -3.15, "lower_mark_eV": -8.0, "upper_mark_eV": -0.6}}, "states_at_the_fermi_level_per_eV_per_atom": 0.33, "mean_states_per_eV_per_atom_in_ranges_from_the_fermi_level": {"−1.5 to 0 eV": 0.42, "−0.3 to 0 eV": 0.35, "0 to 0.3 eV": 0.33, "0 to 1.5 eV": 0.23}, "shares_at_the_fermi_level_percent": {"Ga 4p": 48, "Ca 3d": 20, "Al 3p": 10, "Ga 4s": 3, "Zn 3d": 2, "the rest": 16}, "states_at_the_fermi_level_per_eV_per_atom_of_its_element": {"Ca 3d": 0.34, "Zn 3d": 0.014, "Ga 4s": 0.033, "Ga 4p": 0.54, "Al 3p": 0.35}}, "structure": {"cell": {"a": 4.127, "c": 11.018}, "sites": [["Ca", "2g", 0, 0.5, 0.2455], ["Zn", "1a", 0, 0, 0], ["Zn", "1b", 0.5, 0.5, 0], ["Zn", "2g", 0, 0.5, 0.6406], ["Ga", "1c", 0.5, 0.5, 0.5], ["Ga", "2g", 0, 0.5, 0.8641], ["Al", "1d", 0, 0, 0.5]], "relaxed_in": "r²SCAN", "starting_structure": "a calculated one from the Alexandria database"}, "ground_state": {"method": "r²SCAN", "program": "our DFT code", "energy_above_hull_meV_per_atom": 15, "magnetic_order": "none"}, "notes_on_the_results": {"notes": ["Within 1.5 eV of the Fermi level the density of states, per eV and atom and averaged over about 0.1 eV, is highest (0.51) at −1.25 eV. Within 1.5 eV of the Fermi level it is lowest (0.16) at +1.05 eV."]}, "run_times": {"this_property": ["Our DFT code, r²SCAN single point with density of states, 2 runs (10 atoms, 324 k-points, 1,536-point k-mesh for the density of states): 27 to 30 s each on 16 vCPUs (AMD EPYC).", "Of these, the runs added for the analysis of the shells (methods run: r²SCAN) used 7.2 vCPU-minutes.", "Of these, the runs added for the analysis of the Fermi level (methods run: r²SCAN) used 8.0 vCPU-minutes.", "A calculation may also rest on runs that weren't added for it."]}}